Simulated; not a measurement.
{"formula": "SrAlF5", "space_group": "P2_1/c", "property": "point defect", "of": {"defect": "O on F's site", "site": ["F", "4e", 0.3704, 0.0122, 0.7757]}, "method": {"name": "r²SCAN supercell at one k-point, searched from several starting structures in PBEsol, relaxed in VASP, given its energies by single points in our DFT code, corrected for its size, and set against HSE06's band edges", "program": "VASP 6.6.1 for the supercells' structures, with our DFT code for their energies, our DFT code for the band edges and the permittivity, and pydefect 0.10.1 for the correction", "known_error": "Twenty-four acceptors' levels were 0.26 eV from measured ones on average, and mostly too deep; formation energies were 0.5 eV off for Schottky and Frenkel pairs, nearly all in halides, and a like calculation of neutral oxygen vacancies was 0.8 eV off. All those tests but the oxygen vacancies' had VASP's energies for the supercells, and not our DFT code's. The cells weren't relaxed again in our DFT code, which would usually change the energies only slightly. A capture's relaxation and emission peak are more sensitive to that."}, "notes": ["The remaining notes are on the crystal's structure and ground state.", "The gap of a halide in r²SCAN is typically 25 to 35% too narrow, by our tests."], "caution": "Some of these results are doubtful; see the notes after them.", "values": {"host_band_gap_eV": 9.82, "stable_charges": [1, 0, -1], "transition_levels": [{"charges": "+1/0", "above_valence_band_eV": 1.79, "below_conduction_band_eV": 8.03}, {"charges": "0/-1", "above_valence_band_eV": 4.22, "below_conduction_band_eV": 5.59}], "formation_energy_with_fermi_level_at_valence_band_top_eV": {"+1": null, "0": 1.86, "-1": 6.08}, "formation_energy_with_fermi_level_in_mid_gap_eV": 1.18, "growth_for_these_energies": {"favours_the_defect": "most", "chemical_potentials_from_elements_at_0_K_eV": {"O": -1.1, "F": -3.02}, "in_equilibrium_with": ["O₂ gas at 1000 K and 1 bar", "solid Sr₅Al₂F₁₆ from the Materials Project", "solid Al₂O₃ from the Materials Project"]}, "unpaired_electrons": {"+1": null, "0": 1, "-1": 0}, "capture_of_a_carrier": {"charge_before": 0, "captures": "electron", "zero_phonon_line_eV": 5.59, "relaxation_energy_eV": 2.17, "mean_phonon_energy_meV": 60, "huang_rhys_factor": 35.9, "classical_barrier_to_nonradiative_capture_eV": 1.35, "emission_peak_if_radiative_eV": 3.42, "emission_width_at_300_K_eV": 0.94}}, "structure": {"cell": {"a": 8.93, "b": 7.446, "c": 13.425, "beta": 127.51}, "sites": [["Sr", "4e", 0.1752, 0.2183, 0.3595], ["Sr", "4e", 0.2642, 0.7202, 0.5395], ["Al", "4e", 0.2961, 0.206, 0.6641], ["Al", "4e", 0.3052, 0.6962, 0.3133], ["F", "4e", 0.0747, 0.2142, 0.6367], ["F", "4e", 0.1179, 0.7303, 0.1507], ["F", "4e", 0.1517, 0.5616, 0.3314], ["F", "4e", 0.2226, 0.611, 0.8489], ["F", "4e", 0.2295, 0.0511, 0.5428], ["F", "4e", 0.2392, 0.1111, 0.0604], ["F", "4e", 0.3704, 0.0122, 0.7757], ["F", "4e", 0.3978, 0.1628, 0.3023], ["F", "4e", 0.458, 0.6901, 0.7865], ["F", "4e", 0.4906, 0.6811, 0.4766]], "relaxed_in": "r²SCAN", "starting_structure": "a measured one from the Crystallography Open Database"}, "ground_state": {"method": "r²SCAN", "program": "our DFT code", "energy_above_hull_meV_per_atom": 0, "magnetic_order": "none"}, "notes_on_the_results": {"notes": ["Charges from +1 to −1 were calculated, in a supercell of 112 atoms whose images lie 11.6 Å apart. There, at one mean-value k-point, away from Γ, VASP relaxed 13 defect structures with PBEsol, and then, with r²SCAN, the best at each charge that the defect held. A relaxation stops, often at its first step in the second functional, once it is predicted to gain under 4 meV more in the first or 8 meV in the second, and that gain is counted. One that runs out of steps may have up to 50 meV left. The size correction (after Kumagai and Oba) uses a static permittivity of 6.6 to 7.2 by axis. Of three sites it is on the one that is lowest at a charge of −1, by 0.60 and 0.70 eV in PBEsol. Its other charges were started only there, and on another site its levels may differ. Of the ten sites that F has, only three were calculated.", "Aligned by the mean electrostatic potential, HSE06's valence-band top lies 1.12 eV below r²SCAN's, and its conduction-band bottom 0.26 eV above r²SCAN's, whose gap is 8.44 eV with the supercell's settings. Unless it is said below, a deep level stays put while those edges move, so its depth changes by that edge's shift.", "The formation energies and levels are from single points in our DFT code with r²SCAN, at the same k-point, on the structures that VASP relaxed: the perfect cell's and the defect's at charges of +1, 0 and −1. The elements' energies are our DFT code's too, as the chemical potentials are. The structures, the spins, the orbitals that decide which states count and the relaxation that follows a capture are VASP's. So are r²SCAN's own gap and band edges above, and the energy by which the perfect crystal traps a carrier, which therefore compares only roughly with the energies here.", "At a charge of −1, it has 2 Al at 1.76 Å, where F had 2 Al at 1.83 to 1.89 Å. At a charge of 0, with one unpaired electron and 86% of the atoms' spin on one O, it has 2 Al at 1.88 to 1.91 Å, where F had 2 Al at 1.83 to 1.89 Å. At a charge of +1, with two unpaired electrons and 75% of the atoms' spin on one O, it has 2 Al at 2.00 Å and 2 F at 2.31 to 2.35 Å, where F had 2 Al at 1.83 to 1.89 Å and 1 F at 2.44 Å.", "At a charge of 0 the defect can capture an electron from the conduction-band bottom, which frees 5.59 eV. The atoms then move, by 3.9 amu^½ Å in mass-weighted distance, and give 2.17 eV to phonons, so the emission peaks at 3.42 eV. Of that relaxation, 0.62 eV is the correction for the cell's size, mostly for the ions' polarisation beyond it. The motion and its forces are only those within the cell. By the forces that set off that motion, the phonons' mean energy is 60 meV, and so the Huang–Rhys factor is 36. That makes the band 0.85 eV wide at half its height in the cold, and 0.94 eV at 300 K. The two states' parabolas cross 1.3 eV up, which is the classical barrier to capture without light. Any error in HSE06's gap passes into these energies. Stiff modes rule the phonons' mean energy, so the Huang–Rhys factor is a lower bound. The electron is taken from its band's edge, though by this method it first traps itself in this crystal, by 0.47 eV, which would lower the zero-phonon line by as much. In our tests in GaN, this method's emission peaks were 0.15 to 0.9 eV too low.", "F₂ and O₂ are taken as no richer than at 1000 K and 1 bar, and all else is at 0 K. With the Fermi level less than 3.73 eV below the conduction-band bottom its energy is below zero, so it would form until it had pushed the Fermi level back.", "By this method, the last hole at a charge of +1 is bound hardly more deeply, if at all, than one that traps itself in the perfect crystal, which gains 1.99 eV with its self-interaction avoided. So it may belong or pass to the host, and that charge may not be stable. Each charge's spin was chosen at a k-point that splits degenerate levels, and in PBEsol unless another came close there, so a higher one may be the true one. Only the nearest neighbours are listed, so longer bonds may be left out. HSE06 often makes so wide a gap too narrow, by a few tenths of an eV or, in the widest, by over 2 eV, so levels may lie further from one edge or both than is given, and one just inside the true gap may be missed. The edges' error also passes into the formation energies of charged states, and of those with a shallow or localised carrier.", "With two or more holes, this defect may have a lower structure than the search found, since the atoms around it can then bond or move in more ways than were tried. So the values that this is likeliest to change aren't given, and the others are for the structures that were found."]}, "run_times": {"this_property": ["Our DFT code, r²SCAN single point (56 atoms, 18 k-points): 13 s on 16 vCPUs (Intel Xeon).", "Our DFT code, HSE06 single point with band energies (56 atoms, 8 k-points, bands at 2 k-points): 1.7 min on 32 vCPUs (AMD EPYC).", "Our DFT code, r²SCAN single point with band energies (56 atoms, 36 k-points, bands at 4 k-points): 33 s on 16 vCPUs (Intel Xeon).", "Our DFT code, r²SCAN DFPT Γ-point phonons, permittivity and Born charges with their ground state (56 atoms, 18 k-points, further k-points of its own for the field's response): 5.7 min on 16 vCPUs (Intel Xeon).", "pydefect, finite-size charge corrections, 14 runs: 2 to 3 s each on 4 vCPUs (AMD EPYC), summing to 30 s.", "Our DFT code, r²SCAN single point, 4 runs (112 atoms, 1 k-point): from 35 s (charged cell) to 2.1 min (spin-polarised) on 4 vCPUs (Intel Xeon), summing to 5.4 min.", "Its runs, timed or not, include those on the perfect crystal, and any on an element, but not those behind its hull of competing phases."]}}